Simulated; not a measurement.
{"material": "bilayer SrB₂Se₆", "family": "van der Waals bilayers", "design": {"layer": "SrB2Se6"}, "joint": "bilayer SrB₂Se₆", "method": "Two layers in vacuum, at 0 K, with their atoms and lattice relaxed in r²SCAN+rVV10 (PAW, 500 eV, and 700 eV for the lattice). They are also pressed up to 1.2 Å closer and relaxed again, and the lower minimum is kept. Stiffnesses are those between the layers' centres of mass, with each plane of atoms free to move as a whole, and that for shear is the mean of two directions. The parted layers keep the joint's lattice. Where a crystal has two unlike gaps that alternate, only one is calculated. Band gaps are found on a k-mesh, where any spin–orbit shift is r²SCAN's, and any shift to HSE06 is interpolated from a mesh that may be coarser. Energies and forces have no spin–orbit coupling or dipole correction. No other stacking, magnetic order or charge-density wave is sought.", "check_against_measurements": {"summary": "Against the shear modes of few-layer graphene, hBN and 18 stacks of chalcogenides, measured by Raman scattering or pump and probe, the mean shear stiffness was 38% off in a change between two of them, and it met the check's bar only without Bi₂Te₃ (Zhao et al., 2014), which had been set aside beforehand. It was too low in every case, and by 26 to 62% in the tellurides, among them MnBi₂Te₄ (Bartram et al., 2022), the only magnet or ternary, and one crystal's softer direction was threefold off (Froehlicher et al., 2017). Against breathing modes the normal stiffness was too low in 17 of 20 crystals, and most of its error is from Bi₂Te₃ and MnBi₂Te₄, whose measurements others contradict. The gap was 0.15 Å wider on average than 26 bulk crystals' (Crystallography Open Database), or 0.08 Å without the four whose outermost atoms are pnictogens. The work of separation missed its bar, and at 0.19 J/m² off in a change did no better than predicting none.", "properties": {"shear stiffness": {"bar": "met", "least_change_taken_as_resolved": "40%"}, "normal stiffness": {"bar": "missed, with an error in a change of 76% on all 20 crystals, against a bar of 28%, and 104% for predicting no change", "least_change_taken_as_resolved": "80%"}, "gap between the layers": {"bar": "missed, with an error in a change of 0.33 Å, against a bar of 0.15, and 0.64 for predicting no change", "least_change_taken_as_resolved": "0.35 Å"}}, "failed": {"work of separation": "an error in a change of 0.19 J/m², against a bar of 0.10 and 0.19 for predicting no change"}}, "start": "The layers began as they lie in a library's structure of the crystal, which a learned potential had relaxed. The library doesn't list that structure as measured. Their gap began at 2.48 Å. Once relaxed, they were pressed 0.1 Å closer and relaxed again, which led to the same energy, within 0.002 J/m².", "spins": "The calculation has no spin polarisation.", "k_mesh": [9, 9], "values": {"normal_stiffness_GPa_per_nm": 123.3, "breathing_mode_per_cm": 53.1, "breathing_mode_share_of_rigid_motion": 0.9, "shear_stiffness_GPa_per_nm": 14.3, "shear_modes_per_cm": [16.2, 20.8], "gap_between_outermost_nuclei_angstrom": 2.162, "nearest_atoms": "Sr–Se", "nearest_distance_angstrom": 3.23, "work_of_separation_J_per_m2": 0.435, "rigid_pull_angstrom_and_J_per_m2": [[-0.359, 0.1478], [-0.179, 0.0289], [0.001, 0.0], [0.181, 0.0186], [0.361, 0.0597], [0.541, 0.109], [0.721, 0.1587], [0.901, 0.2051], [1.081, 0.2464]], "one_layer_as_it_lies_in_the_joint": {"method": "HSE06 plus r²SCAN's spin–orbit shift", "band_gap_eV": 3.25}, "bilayer": {"method": "HSE06 plus r²SCAN's spin–orbit shift", "band_gap_eV": 3.13}}, "structure_before_relaxing": {"lattice_angstrom": [[7.0994, 0.0, 0.0], [-3.5497, 6.1525, 0.0], [0.0, 0.0, 22.68]], "symbols": ["Sr", "Se", "Se", "Se", "Se", "Se", "Se", "B", "B", "Sr", "Se", "Se", "Se", "Se", "Se", "Se", "B", "B"], "positions_angstrom": [[0.0, 0.0, 8.623], [5.002, 2.366, 7.696], [1.452, 3.787, 7.696], [2.098, 2.366, 9.55], [-1.452, 3.787, 9.55], [4.217, 0.0, 10.1], [2.882, 0.0, 7.147], [3.55, 1.315, 8.623], [0.0, 4.838, 8.623], [3.55, 0.0, 14.057], [2.098, 3.787, 13.13], [0.667, 0.0, 12.58], [6.432, 0.0, 15.533], [-2.098, 3.787, 14.984], [1.452, 2.366, 14.984], [5.648, 2.366, 13.13], [3.55, 4.838, 14.057], [0.0, 1.315, 14.057]], "layer": [0, 0, 0, 0, 0, 0, 0, 0, 0, 1, 1, 1, 1, 1, 1, 1, 1, 1]}, "structure": {"lattice_angstrom": [[7.131, 0.0, 0.0], [-3.5655, 5.8831, 0.0], [0.0, 0.0, 22.68]], "symbols": ["Sr", "Se", "Se", "Se", "Se", "Se", "Se", "B", "B", "Sr", "Se", "Se", "Se", "Se", "Se", "Se", "B", "B"], "positions_angstrom": [[0.0, 0.0, 9.241], [5.098, 2.104, 7.727], [1.533, 3.78, 7.727], [2.256, 2.564, 9.639], [-1.309, 3.319, 9.639], [4.141, 0.0, 10.259], [2.629, 0.0, 7.384], [3.522, 1.291, 8.712], [-0.043, 4.592, 8.712], [3.566, 0.0, 13.438], [2.256, 3.319, 13.04], [0.576, 0.0, 12.42], [6.194, 0.0, 15.295], [-2.033, 3.78, 14.952], [1.533, 2.104, 14.952], [5.822, 2.564, 13.04], [3.522, 4.592, 13.967], [-0.043, 1.291, 13.967]], "layer": [0, 0, 0, 0, 0, 0, 0, 0, 0, 1, 1, 1, 1, 1, 1, 1, 1, 1]}, "run_times": ["r²SCAN+rVV10 relaxation of the lattice in the DFT code, 2 runs (18 atoms): 405 to 1,043 s each on 16 vCPUs (AMD EPYC, Intel Xeon).", "r²SCAN+rVV10 relaxation, 3 runs (9 to 18 atoms): 82 to 151 s each on 16 vCPUs (AMD EPYC, Intel Xeon).", "r²SCAN+rVV10 single points, 9 runs (18 atoms): 94 to 375 s each on 16 vCPUs (AMD EPYC).", "r²SCAN+rVV10 band edges, 4 runs (9 to 18 atoms): 8 to 33 s each on 16 vCPUs (AMD EPYC).", "r²SCAN spin–orbit band edges (9 atoms): 128 s on 16 vCPUs (Intel Xeon).", "HSE06 band edges, 2 runs (9 to 18 atoms): 54 to 177 s each on 16 vCPUs (AMD EPYC, Intel Xeon).", "r²SCAN spin–orbit band edges (18 atoms): 104 s on 60 vCPUs (AMD EPYC)."]}